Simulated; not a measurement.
{"formula": "La3SbO3", "space_group": "C2/m", "property": "point defect", "of": {"defect": "Zr on La's site", "site": ["La", "4i", 0.1279, 0, 0.8989]}, "method": {"name": "HSE06 supercell at one k-point, with the atoms held where r²SCAN left them after a search in PBEsol, and corrected for its size", "program": "VASP 6.6.1, with our DFT code for the band gap and the permittivities, and pydefect 0.10.1 for the correction"}, "notes": ["Each charge's spin was chosen at a k-point that splits degenerate levels, and in PBEsol unless another came close there, so a higher one may be the true one. Only the nearest neighbours are listed, so longer bonds may be left out."], "caution": "Some of these results are doubtful; see the notes after them.", "values": {"host_band_gap_eV": 1.3, "stable_charges": [1, 0, -1, -2, -3], "transition_levels": [{"charges": "+1/0", "above_valence_band_eV": 0.69, "below_conduction_band_eV": 0.6}, {"charges": "0/-1", "above_valence_band_eV": 0.93, "below_conduction_band_eV": 0.37}, {"charges": "-1/-2", "above_valence_band_eV": 0.94, "below_conduction_band_eV": 0.36}, {"charges": "-2/-3", "above_valence_band_eV": 1.05, "below_conduction_band_eV": 0.25}]}, "structure": {"cell": {"a": 13.893, "b": 4.123, "c": 12.379, "beta": 118.66}, "sites": [["La", "4i", 0.1192, 0, 0.4442], ["La", "4i", 0.1279, 0, 0.8989], ["La", "4i", 0.3462, 0, 0.7933], ["Sb", "4i", 0.377, 0, 0.317], ["O", "4i", 0.064, 0, 0.2024], ["O", "4i", 0.3104, 0, 0.589], ["O", "4i", 0.3392, 0, 0.9883]], "relaxed_in": "r²SCAN", "starting_structure": "a measured one from the Crystallography Open Database"}, "ground_state": {"method": "r²SCAN", "program": "our DFT code", "energy_above_hull_meV_per_atom": 0, "magnetic_order": "none"}, "notes_on_the_results": {"notes": ["Charges from +1 to −3 were calculated, in a supercell of 70 atoms whose images lie 12.4 Å apart. There, at one mean-value k-point, away from Γ, VASP relaxed 24 defect structures with PBEsol, and then, with r²SCAN, the best at each charge that the defect held. A relaxation stops, often at its first step in the second functional, once it is predicted to gain under 4 meV more in the first or 8 meV in the second, and that gain is counted. One that runs out of steps may have up to 50 meV left. The size correction (after Kumagai and Oba) uses a static permittivity of 23 to 31 by axis. Of three sites it is on the one that is lowest at a charge of +1, by 0.06 and 0.76 eV in PBEsol. Its other charges were started only there, and on another site its levels may differ.", "VASP then ran HSE06 on five of the defect's structures and on the perfect cell, with the atoms held. Those are the states that were stable in r²SCAN or might become so, with any other spin that lay lowest in PBEsol but that neither of the two could hold, and the hybrid hasn't tested any other charge. The valence-band top is the perfect cell's highest level, moved by r²SCAN's step from its k-point to the true top, and the gap of 1.3 eV is HSE06's by our DFT code. These values leave out spin–orbit coupling, which narrows the ground state's gap by 0.03 eV.", "As the Fermi level rises through the gap, the defect's charge goes from +1 to 0, then −1, then −2, then −3. (+1/0) lies 0.69 eV above the valence-band top and 0.60 eV below the conduction-band bottom. (0/−1) lies 0.93 eV above the valence-band top and 0.37 eV below the conduction-band bottom. (−1/−2) lies 0.94 eV above the valence-band top and 0.36 eV below the conduction-band bottom. (−2/−3) lies 1.05 eV above the valence-band top and 0.25 eV below the conduction-band bottom.", "Counting from the valence-band top, the study from r²SCAN's energies, in the same gap, has (+1/0) at 0.59 eV; (0/−2) at 0.81 eV; (−2/−3) at 0.93 eV.", "At a charge of +1, it has 4 O at 2.07 to 2.25 Å and 2 Sb at 3.22 Å, where La had 4 O at 2.34 to 2.59 Å and 2 Sb at 3.35 Å. At a charge of 0, with one unpaired electron and 48% of the atoms' spin on three La, it has 4 O at 2.06 to 2.26 Å and 2 Sb at 3.21 Å, where La had 4 O at 2.34 to 2.59 Å and 2 Sb at 3.35 Å. At a charge of −1, it has 4 O at 2.05 to 2.27 Å and 2 Sb at 3.21 Å, where La had 4 O at 2.34 to 2.59 Å and 2 Sb at 3.35 Å. At a charge of −2, with one unpaired electron and 58% of the atoms' spin on four La, it has 3 O at 2.04 Å and 2 Sb at 3.46 to 3.50 Å, where La had 4 O at 2.34 to 2.59 Å and 2 Sb at 3.35 Å (of which 1 O is now 3.96 Å away), and lies 0.4 Å off the site, and one O atom has moved 1.0 Å away from the defect's site. At a charge of −3, with two unpaired electrons and 58% of the atoms' spin on two La and one Zr, it has 3 O at 2.05 to 2.10 Å and 1 Sb at 3.36 Å, where La had 4 O at 2.34 to 2.59 Å and 2 Sb at 3.35 Å (of which 1 Sb is now 3.69 Å away and 1 O is now 4.04 Å away), and lies 0.5 Å off the site, and one O atom has moved 1.0 Å away from the defect's site.", "Where Zr has a partly filled d or f shell, its levels are less sure, since its structures and spins come from semilocal functionals, and a hybrid too can misplace such a shell. Much of the conduction-band bottom lies on La, whose 4f levels r²SCAN misplaces, so the defect's levels are less sure than usual. That near the conduction-band bottom, and at so high a charge, (−2/−3) may not lie in the gap at all, given the error of the correction for the cell's size. Not every starting structure settled in the search for a distortion that traps an electron at a charge of +1, so a lower state at a charge of 0 may have been missed.", "In r²SCAN another spin lay about as low at a charge of −2. The hybrid may not have been run with that spin, so such a charge may be more stable than it seems here.", "The charges −1 and −2 are stable by 0.06 eV at most, which is within this method's error, so they may not all be stable. In the study in r²SCAN, the last electron at a charge of −1, −2 and −3 is bound hardly more deeply, if at all, than one that traps itself in the perfect crystal, which gains perhaps 0.42 eV with its self-interaction avoided. So it may belong or pass to the host, and those charges may not be stable.", "The remaining notes are on the crystal's structure and ground state.", "At its size, the gap in r²SCAN is typically 20 to 40% too narrow, by our tests, and can be under half the real one."], "on_the_method": {"known_error": "Twenty donors' levels were 0.13 eV from measured ones on average, but the eight deeper than 0.1 eV were 0.3 off and the worst 1.2."}}, "run_times": {"this_property": ["Our DFT code, HSE06 single point with band energies (14 atoms, 54 k-points, bands at 4 k-points): 6.5 min on 16 vCPUs (AMD EPYC).", "Our DFT code, r²SCAN single point with band energies (14 atoms, 100 k-points, bands at 4 k-points): 23 s on 4 vCPUs (AMD EPYC).", "Our DFT code, r²SCAN DFPT Γ-point phonons, permittivity and Born charges with their ground state (14 atoms, 80 k-points, 405-point k-mesh for the density and further k-points of its own for the field's response): 3.0 min on 16 vCPUs (AMD EPYC).", "pydefect, finite-size charge corrections, 40 runs: 2 to 5 s each on 4 vCPUs, summing to 97 s.", "Its runs, timed or not, include those on the perfect crystal, and the semilocal search for the defect's structures."]}}